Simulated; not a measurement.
{"formula": "Sn3N4", "space_group": "Fd-3m", "property": "point defect", "of": {"defect": "interstitial Sn"}, "method": {"name": "HSE06 supercell at one k-point, with the atoms held where r²SCAN left them after a search in PBEsol, and corrected for its size", "program": "VASP 6.6.1, with our DFT code for the band gap and the permittivities, and pydefect 0.10.1 for the correction"}, "notes": ["Only its likeliest places were calculated, so a lower one may have been missed. Only the nearest neighbours are listed, so longer bonds may be left out.", "A shallow level's depth isn't the hybrid's own, since the model takes its mass and permittivity from the study in r²SCAN."], "caution": "Some of these results are doubtful; see the notes after them.", "structure": {"origin_choice": 2, "cell": {"a": 9.037}, "sites": [["Sn", "8a", 0.125, 0.125, 0.125], ["Sn", "16d", 0.5, 0.5, 0.5], ["N", "32e", 0.259, 0.259, 0.259]], "relaxed_in": "r²SCAN", "starting_structure": "a calculated one from the Materials Project"}, "values": {"host_band_gap_eV": 1.64, "stable_charges": [4, 3, 2, 1, 0], "further_charges_may_be_stable": true, "transition_levels": [{"charges": "+4/+3", "above_valence_band_eV": 1.52, "below_conduction_band_eV": 0.12, "kind": "shallow donor"}, {"charges": "+3/+2", "above_valence_band_eV": 1.57, "below_conduction_band_eV": 0.07, "kind": "shallow donor"}, {"charges": "+2/+1", "above_valence_band_eV": 1.6, "below_conduction_band_eV": 0.03, "kind": "shallow donor"}, {"charges": "+1/0", "above_valence_band_eV": 1.64, "below_conduction_band_eV": 0.0, "kind": "shallow donor"}]}, "ground_state": {"method": "r²SCAN", "program": "our DFT code", "energy_above_hull_meV_per_atom": 89, "magnetic_order": "none"}, "notes_on_the_results": {"notes": ["Charges from +4 to 0 were calculated, in a supercell of 84 atoms whose images lie 11.1 Å apart. There, at one mean-value k-point, away from Γ, VASP relaxed 23 defect structures with PBEsol, and then, with r²SCAN, the best at each charge that the defect held. A relaxation stops, often at its first step in the second functional, once it is predicted to gain under 4 meV more in the first or 8 meV in the second, and that gain is counted. One that runs out of steps may have up to 50 meV left. The size correction (after Kumagai and Oba) uses a static permittivity of 15.4.", "VASP then ran HSE06 on two of the defect's structures and on the perfect cell, with the atoms held. Those are the states that were stable in r²SCAN or might become so, and the hybrid hasn't tested any other charge. The valence-band top is the perfect cell's highest level, moved by r²SCAN's step from its k-point to the true top, and the gap of 1.6 eV is HSE06's by our DFT code. These values leave out spin–orbit coupling, which hardly changes the ground state's gap.", "As the Fermi level rises through the gap, the defect's charge goes from +4 to +3, then +2, then +1, then 0. (+4/+3) is shallow: no deeper state of its electron was found, and a hydrogen-like model with a calculated band mass of 0.13 free-electron masses binds it by roughly 0.12 eV. (+3/+2) is shallow: no deeper state of its electron was found, and a hydrogen-like model with a calculated band mass of 0.13 free-electron masses binds it by roughly 0.067 eV. (+2/+1) is shallow: no deeper state of its electron was found, and a hydrogen-like model with a calculated band mass of 0.13 free-electron masses binds it by roughly 0.03 eV. (+1/0) is shallow: no deeper state of its electron was found, and a hydrogen-like model with a calculated band mass of 0.13 free-electron masses binds it by under 0.01 eV. No negative state was found to be stable in the gap.", "Counting from the valence-band top, the study from r²SCAN's energies, in the same gap, has (+4/+3) shallow, about 0.12 eV from the conduction-band bottom by a hydrogen-like model; (+3/+2) shallow, about 0.067 eV from the conduction-band bottom by a hydrogen-like model; (+2/+1) shallow, about 0.03 eV from the conduction-band bottom by a hydrogen-like model; (+1/0) shallow, under 0.01 eV from the conduction-band bottom by a hydrogen-like model.", "At a charge of +4, it has 5 N at 2.00 to 2.29 Å, and one Sn atom has moved 1.5 Å away from it.", "In HSE06 some of the charge is in a band at a charge of +3, so that state is left out.", "No run was made at a negative charge, since the search stops where PBEsol shows no level of the defect's own for more electrons, so such a state isn't ruled out.", "These further numbers aren't settled. A state at a charge of +3 isn't counted, since some of the charge is in a band. If it is counted, then by HSE06's own states, at +4 and +3, (+4/+3) lies 0.48 eV inside the conduction band. The energy of so spread an electron depends on the cell. At its one k-point, the perfect crystal's lowest empty level lies 1.26 eV above the conduction-band bottom, and the electron gains up to 0.12 eV by exchange with itself.", "The remaining notes are on the crystal's structure and ground state.", "At its size, the gap in r²SCAN is typically 20 to 40% too narrow, by our tests, and can be under half the real one."], "on_the_method": {"known_error": "This sort of defect wasn't checked systematically, but donors' levels deeper than 0.1 eV were 0.3 eV from measured ones on average, and anion vacancies' 0.5 eV."}}, "run_times": {"this_property": ["Our DFT code, HSE06 single point with band energies (14 atoms, 5×5×5 k-mesh, bands at 1 k-point): 50 s on 16 vCPUs (AMD EPYC).", "Our DFT code, r²SCAN single point with band energies (14 atoms, 5×5×5 k-mesh, bands at 4 k-points): 6 s on 4 vCPUs (AMD EPYC).", "Our DFT code, r²SCAN DFPT Γ-point phonons, permittivity and Born charges with their ground state (14 atoms, 5×5×5 k-mesh, 7×7×7 k-mesh for the density and further k-points of its own for the field's response): 85 s on 4 vCPUs (AMD EPYC 9R45).", "pydefect, finite-size charge corrections, 23 runs: 2 to 3 s each on 4 vCPUs, summing to 54 s.", "Its runs, timed or not, include those on the perfect crystal, and the semilocal search for the defect's structures."]}}